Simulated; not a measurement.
{"film": "amorphous In–Ga–Zn oxide (In:Ga:Zn = 2:1:1)", "defect": "one added H", "method": "Plane-wave PAW DFT in VASP 6.6.1, with the potentials In_d, Ga_d_GW, Zn, O and H, at 450 eV, in a periodic amorphous cell of about 72 metal atoms, made self-consistent at the one k-point (¼, ¼, ¼). Each run begins with a rough one in PBEsol, which in a charged cell gives a BRMIX warning, as it starts from neutral atoms. Every run is a single point at a structure that r²SCAN relaxed in our DFT code, in a cell that a learned potential had quenched. A defect's structure is a minimum from a search about one site. It needn't be the lowest there, nor its charge the stable one. The cell has one defect for about 100 O, and a uniform background cancels any charge. Its O are matched to the perfect film's by the least movement, which also names any vacant site, and a distance from the defect is from the nearest of that site and its H. r²SCAN and LAK are meta-GGAs, and HSE06 is a screened hybrid. A quadrupole coupling, as NMR sees it, is C_Q = eQV_zz/h, where V_zz is the largest principal value in size of the electric field gradient at the nucleus, with the atoms at rest and no spin. η is that tensor's asymmetry, from 0 to 1, and near 1 the sign of C_Q means little. Q is 2.85783 for ²H, −25.58 for ¹⁷O, 772 for ¹¹⁵In, 107 for ⁷¹Ga and 122 for ⁶⁷Zn, in mb (Pyykkö, Mol. Phys. 116, 1328, 2018), the last good to 8%. The cores are frozen, so their polarisation is left out. The atoms described are any H, any hydroxyl's O, the nearest metal to any H on metal and, where electrons are trapped, the nearby metal or pair of metals whose spheres gain most s electrons in r²SCAN. Beside an H, those must also match the metals that hold the electrons in our DFT code. If that leaves no O or no metal, the most changed one is added, which is that within 4 Å whose 1s level the defect moves most, up or down. In, Ga and Zn count as bonded to O within 2.65, 2.35 and 2.5 Å, and to H within 2.45, 2.2 and 2.25, and H to O within 1.3.", "film's_making": "The film is modelled by 8 cubic, periodic and stoichiometric cells of 171 atoms, with no surface and no hydrogen of their own. A learned potential cooled each from a melt, at 10 K/ps from 1,900 to 700 K, at no pressure. r²SCAN relaxed the cells to zero pressure, though a cube keeps a shear stress of about 1 GPa, and aged them: it put a vacancy (neutral, and +2) or a proton at each O, or a hydride beside each metal atom, relaxed, undid that and relaxed again, and kept any form that was over 0.04 eV lower with no O–O or metal–metal bond. A wider search can still find lower ones. A sputtered or ALD film isn't made so, and its structure may differ.", "known_errors": "Against PySCF's r²SCAN with all electrons in 11 small molecules, the gradients at In, Ga and Zn were on average 10 to 12% too small with the usual potentials, and 2 to 4% with semicore ones, which free the next s and p shells. With either they were about 4% too small at O, and 3% too large at H. In four cells of amorphous InGaZnO₄, semicore potentials raised In's by 10%, Ga's by 9% and Zn's by 4%. No value here is corrected for that. In five defects' cells with the usual potentials, a cutoff of 600 eV or four k-points moved an element's in r²SCAN by under 1% on average. No larger cell was tried, and no second code has repeated a film.", "lab_check": "Against seven measured couplings of Zn, Ga and O in crystalline oxides and hydroxides, r²SCAN's median miss was 20%, which misses our bar of 15%, LAK's 20% and HSE06's 18%. r²SCAN's were 20 to 26% too small at three Ga, 43% at the one Zn, and up to 17% too large at three O. With semicore potentials, which we tried afterwards, its median miss was 18%. We found none at In or H, or in a film.", "series": "Quadrupole couplings: added H atoms in amorphous In–Ga–Zn oxide (In:Ga:Zn = 2:1:1)", "cell": {"name": "cell 4, site 79", "atoms_with_no_defect": "In36 Ga18 Zn18 O99", "side_Å": 13.0, "film's_density_g/cm³": 6.1}, "charge": "+1", "hydrogen_is": "a hydroxyl", "atoms_within_4_Å_of_the_defect_or_described_below,_by_their_numbers_in_this_cell,_xyz_in_Å": "H 171: 0.00 0.00 0.00; O 76: -0.37 0.77 0.52; O 115: 0.82 -1.39 -0.39; Zn 71: -0.15 -0.12 2.34; Ga 45: -2.09 1.23 -0.13; O 147: -1.20 -1.85 1.56; O 126: 2.64 0.92 0.21; Zn 60: 2.09 1.23 -1.65; Zn 65: 1.57 2.20 1.27; In 24: 2.66 -1.28 0.69; Zn 61: 0.04 -3.01 0.53; O 156: -3.02 -0.37 -0.43; In 18: 1.07 -2.04 -2.29; O 84: 1.75 -0.85 2.61; O 123: -1.78 2.39 -1.51; O 141: 0.69 1.67 2.91; O 163: 2.16 -0.28 -2.77; O 133: -1.64 -0.36 -3.18; O 111: -3.06 2.04 1.22; O 110: 1.38 2.95 -2.12; Zn 66: -1.67 1.52 -3.25; In 29: -3.29 -2.06 0.84", "about_this_form": ["This form is a minimum in r²SCAN, but not in HSE06. Relaxing it in HSE06 in our DFT code led to another structure, with a move of 0.6 Å. All values here, HSE06's included, are at r²SCAN's structure."], "nuclei": [{"nucleus": "²H of atom 171", "is": "a hydroxyl's H", "neighbours_(and_how_many_O_each_metal_has)": "nearest O at 1.005 and 1.66 Å; its O has Ga at 1.89 Å (4 O), Zn at 2.04 Å (5 O)", "C_Q_MHz": {"r²SCAN": 0.185, "LAK": 0.182, "HSE06": 0.185}, "η": {"r²SCAN": 0.06, "LAK": 0.07, "HSE06": 0.06}}, {"nucleus": "¹⁷O of atom 76", "is": "a hydroxyl's O", "neighbours_(and_how_many_O_each_metal_has)": "Ga at 1.89 Å (4 O), Zn at 2.04 Å (5 O); H at 1.005 Å", "from_the_defect_Å": 1.0, "in_the_perfect_film": "Ga at 1.88 Å (4 O), Zn at 1.94 Å (4 O), Zn at 2.14 Å (4 O), Zn at 2.20 Å (4 O)", "moved_from_there_Å": 0.56, "in_the_perfect_film_in_r²SCAN": {"C_Q_MHz": 3.45, "η": 0.87}, "C_Q_MHz": {"r²SCAN": -4.2, "LAK": -4.4, "HSE06": -4.29}, "η": {"r²SCAN": 0.92, "LAK": 0.8, "HSE06": 0.95}}, {"nucleus": "⁶⁷Zn of atom 60", "is": "the most changed metal within 4 Å", "neighbours": "O at 1.87, 1.93 and 1.96 Å; nearest metal Zn at 3.13 Å", "from_the_defect_Å": 2.93, "in_the_perfect_film": "O at 1.92, 2.02, 2.03 and 2.14 Å; nearest metal Zn at 2.76 Å", "moved_from_there_Å": 0.76, "in_the_perfect_film_in_r²SCAN": {"C_Q_MHz": 21.2, "η": 0.65}, "C_Q_MHz": {"r²SCAN": 50.4, "LAK": 51.4, "HSE06": 50.9}, "η": {"r²SCAN": 0.26, "LAK": 0.25, "HSE06": 0.28}}], "other_atoms_within_4_Å": {"columns": "the atom (and its neighbours), its distance from the defect in Å, C_Q in MHz in the perfect film in r²SCAN, the same here in r²SCAN, LAK and HSE06, and η here in r²SCAN", "rows": ["O 115 (In2Zn, was In2Zn2) 1.66 -3.71 -3.05 -2.88 -3.21 0.69", "Zn 71 (5 O, was 4 O) 2.35 -19.8 16.2 16.5 16.1 0.21", "Ga 45 (4 O) 2.43 12.2 -10.1 -10.2 -10.7 1.00", "O 147 (InGaZn2) 2.70 -0.92 1.01 0.91 1.09 0.82", "O 126 (In2Zn2) 2.80 3.04 -1.87 -1.78 -1.95 0.89", "Zn 65 (3 O, was 4 O) 2.99 27.9 40.1 41.1 40.8 0.46", "In 24 (6 O) 3.03 214 147 146 154 0.71", "Zn 61 (4 O, was 5 O) 3.06 4.9 -14.7 -15.0 -15.1 0.15", "O 156 (In2Ga) 3.07 5.89 5.77 5.26 6.06 0.50", "In 18 (5 O) 3.25 -327 -368 -364 -389 0.62", "O 84 (In2Zn2) 3.26 1.72 -1.14 -1.03 -1.34 0.55", "O 123 (InGaZn) 3.34 5.14 5.43 4.97 5.64 0.57", "O 141 (In2Zn2, was In2Zn) 3.42 2.93 -1.72 -1.76 -1.61 0.72", "O 163 (In2Zn) 3.52 4.04 3.73 3.50 3.90 0.22", "O 133 (In2Zn) 3.59 4.03 3.71 3.35 3.98 0.15", "O 111 (In2Ga) 3.87 5.54 5.21 4.76 5.50 0.19", "O 110 (Ga2Zn) 3.89 5.28 4.86 4.50 5.05 0.13", "Zn 66 (4 O) 3.96 16.1 17.1 17.5 17.6 0.60", "In 29 (6 O) 3.98 -210 -181 -181 -192 0.63"]}, "run_times": ["r²SCAN ground state, with core levels and field gradients, in VASP, 2 runs (171 to 172 atoms): 645 to 772 s each on 16 vCPUs (AMD EPYC).", "LAK ground state, with core levels and field gradients, in VASP (172 atoms): 746 s on 16 vCPUs (AMD EPYC).", "HSE06 ground state, with core levels and field gradients, in VASP (172 atoms): 3,239 s on 16 vCPUs (Intel Xeon)."]}